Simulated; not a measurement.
{"formula": "Sc3MnGa3Ge2", "space_group": "P-62m", "property": "electric field gradients and quadrupole couplings", "method": {"name": "r²SCAN", "program": "dft", "known_error": "In our tests on 74 crystals, none a known magnet or with a U, 83 quadrupole couplings lay typically 10% from the measured ones, but small ones can be far off, and in four salts with nearly degenerate d orbitals Fe's Mössbauer splittings were mostly 1.6 to 3 times too large."}, "notes": ["The gradients are for atoms at rest. Vzz is the tensor's principal value of largest size. A coupling is the size of eQVzz/h, for the isotope's tabulated quadrupole moment Q (Stone, IAEA, INDC(NDS)-0833, 2021).", "The gradients are those of the magnetic state, whose order, uneven filling of the orbitals or slight distortion can give a site a gradient or an asymmetry that the structure's symmetry forbids. Where it makes a site's atoms differ, the largest is given. An NQR line leaves out the hyperfine field of that order, which would split it.", "The remaining notes are on the crystal's structure and ground state.", "r²SCAN can give a metal moments that are too large, or that the real one lacks, and can choose the wrong order."], "caution": "Some of these results are doubtful; see the notes after them.", "values": {"sites": {"Sc": {"Vzz_1e21_V_per_m2": -0.95, "asymmetry": 0.22, "isotope": "45Sc", "quadrupole_coupling_size_MHz": 5.06, "highest_NQR_line_MHz": 1.08}, "Mn": {"Vzz_1e21_V_per_m2": null}, "Ga": {"Vzz_1e21_V_per_m2": -7.33, "asymmetry": 0.34, "Vzz_axis": "along c", "isotope": "69Ga", "quadrupole_coupling_size_MHz": 30.3, "highest_NQR_line_MHz": 15.4}, "Ge": {"Vzz_1e21_V_per_m2": -8.92, "asymmetry": 0.0, "isotope": "73Ge", "quadrupole_coupling_size_MHz": 42.3, "highest_NQR_line_MHz": 7.05}}}, "structure": {"cell": {"a": 6.739, "c": 3.965}, "sites": [["Sc", "3f", 0.4153, 0, 0], ["Mn", "1a", 0, 0, 0], ["Ga", "3g", 0.7585, 0, 0.5], ["Ge", "2d", "1/3", "2/3", 0.5]], "relaxed_in": "r²SCAN", "starting_structure": "a calculated one from the Alexandria database"}, "ground_state": {"method": "r²SCAN", "program": "dft", "energy_above_hull_meV_per_atom": 25, "magnetic_order": "antiferromagnetic"}, "notes_on_the_results": {"notes": ["In 10²¹ V/m², Vzz comes out as +0.18 (asymmetry 0.00) at Mn. That isn't given as a value, since it changes much with the k-points.", "By Löwdin's projections, Ga's p orbital along the axis of Vzz holds 1.00 electrons, and the two across it 0.73 each on average. These counts move charge from anions to cations, so they compare only between sites with like neighbours, and to about 0.03 electron. In our tests such counts followed large changes of a gradient, but not always those of about 10%.", "At Sc and Ge, a coarser mesh of k-points may change the gradient by up to a quarter, or by 0.04 × 10²¹ V/m² where it is small."]}, "run_times": {"this_property": ["r²SCAN single point with electric field gradients, 2 runs (18 atoms, spin-polarised): 69 s (448 k-points) and 1.7 min (800 k-points) on 16 vCPUs (AMD EPYC).", "r²SCAN single point (18 atoms, 448 k-points, spin-polarised): 84 s on 16 vCPUs (AMD EPYC).", "Together these used 68 vCPU-minutes."]}}